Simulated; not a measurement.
{"material": "LaAl₀.₇₅Sc₀.₂₅O₃/YInO₃ on SrTiO₃(001)", "family": "junctions of perovskite oxides", "design": {"substrate": "SrTiO3", "face": "001", "first": "LaAl0.75Sc0.25O3", "second": "YInO3"}, "junction": "LaAl₀.₇₅Sc₀.₂₅O₃/YInO₃ on SrTiO₃(001)", "structure": "perovskite", "substrate": "SrTiO₃", "face": "(001)", "method": {"program": "dft", "version": "0.2.0 for most permittivities and relaxations of superlattices", "settings": "PAW at 520 eV. Each layer is relaxed in r²SCAN as a strained bulk crystal. Its band edges are those of a dielectric-dependent hybrid, which is PBE0 with its share of exact exchange set once to the inverse of the layer's electronic permittivity in r²SCAN. r²SCAN adds the shifts from a finer k-mesh and from spin–orbit coupling. The potentials at the atoms of an r²SCAN superlattice line up the two layers, whose middles are held while the interfaces relax, and the barriers are the mean of its two interfaces'."}, "check_against_measurements": {"summary": "The barrier for holes was compared with five measured junctions (Schafranek et al., 2011; Treske et al., 2015; Baniecki et al., 2017; Kim et al., 2019; Hoffmann et al., 2026), which are too few for a verdict. Two of the five are photoemission values that their authors think 0.3 and 0.4 eV too small, and two more junctions were left out since laboratories disagree. Its mean error was 0.58 eV in a value, more than the measured values' mean size of 0.34 eV, and 0.43 eV in a change between two junctions, which beats predicting no change (0.73 eV) only through one of the five. Two barriers calculated as 1.1 eV were measured as 0.16 and 0.30 eV, and one calculated as −0.54 eV as 0.15 eV. HSE06, which hadn't been chosen beforehand, did better on the same five, with 0.37 eV in a value and 0.16 eV in a change. The barrier for electrons did worse than predicting no change, with a mean error of 1.2 eV on six junctions, whose values were derived from valence offsets and gaps, or from tunnelling fits that their authors call underestimates (Kim et al., 2017 and 2019; Cho et al., 2021). Alloys and the gaps are unchecked.", "properties": {"barrier for holes": {"bar": "missed, with too few cases, an error in a change of 0.43 eV, against a bar of 0.35 and 0.73 for predicting no change, and an error in a value of 0.58 eV, against a bar of 0.17", "least_change_taken_as_resolved": "0.75 eV"}}, "failed": {"barrier for electrons": "an error in a change of 0.83 eV, against a bar of 0.13 and 0.27 for predicting no change"}}, "warnings": "An alloy is one small ordered cell, the interfaces are undoped, and the atoms don't vibrate. Whether a layer could be grown, or would relax its strain, separate or take another structure, is untested. Each bulk layer keeps a centre of inversion, so a ferroelectric is calculated unpolarised. The superlattice's free planes can polarise. In five junctions with a titanate, barring their moves in the plane changed the r²SCAN line-up by up to 0.05 eV. Relaxed in the DFT code's r²SCAN, eleven alloys' lattice constants lay from 0.1% below to 0.8% above the interpolated ones, so an alloy's strains can be out by that much. Two B cations in equal amounts are in rock-salt order, whose gap may be far from a random alloy's. The layers share an AO plane at one interface and a BO₂ plane at the other, and the barriers are the mean of the two. Those planes leave no charge even where the cations' valences differ, so any electron gas is left out.", "definitions": "The barrier for electrons is the second layer's conduction edge less the first's, and that for holes is the first's valence edge less the second's. Of the four methods, the last is the result, and the only one that the check against measurements speaks of. The substrate only sets the lattice in the plane. Strain is positive under tension, against a lattice that in an alloy is interpolated linearly between calculated ones.", "barriers_from_the_first_layer_into_the_second_eV": {"r²SCAN": {"electrons": -0.95, "holes": -0.226}, "HSE06": {"electrons": -1.055, "holes": -0.275}, "dielectric-dependent hybrid": {"electrons": -1.034, "holes": -0.179}, "that hybrid with spin–orbit coupling": {"electrons": -1.038, "holes": -0.179}}, "calculated_alignment": "straddling (type I)", "layers": [{"material": "LaAl₀.₇₅Sc₀.₂₅O₃", "is_an_ordered_model_of_an_alloy": true, "strains_along_the_cell_vectors_in_the_plane_percent": [1.26, 1.26], "principal_strains_in_the_plane_percent": [1.26, 1.26], "strain_along_the_growth_percent": -0.69, "mean_bonds_A": {"Al–O": 1.93, "Sc–O": 2.064}, "mean_B_O_B_angles_degrees": {"in the plane": 162.9, "across the plane": 162.8}, "electronic_permittivity_r2scan": 4.47, "share_of_exact_exchange": 0.223, "orbitals_of_the_edges_r2scan": {"valence": {"O 2p": 0.933, "La 5p": 0.009, "La 5d": 0.043, "La 4f": 0.01}, "conduction": {"O 2s": 0.04, "O 2p": 0.048, "La 5d": 0.674, "La 4f": 0.231}}, "gap_eV": {"r²SCAN": 4.583, "HSE06": 5.605, "dielectric-dependent hybrid": 6.112, "that hybrid with spin–orbit coupling": 6.115}, "structure_before_relaxing_A": {"symbols": ["O", "O", "O", "O", "O", "O", "O", "O", "O", "O", "O", "O", "Al", "Al", "Al", "Sc", "La", "La", "La", "La"], "cell": [[5.524, 0.0, 0.0], [0.0, 5.524, 0.0], [0.0, 0.0, 7.657034]], "positions": [[1.2429, 1.5191, -0.191414], [4.0049, 1.2429, 0.191414], [1.5191, 4.2811, -0.191414], [4.2811, 4.0049, 0.191414], [0.276217, 0.0, 1.914259], [2.485783, 2.762, 1.914259], [1.2429, 1.5191, 4.019931], [4.0049, 1.2429, 3.637103], [1.5191, 4.2811, 4.019931], [4.2811, 4.0049, 3.637103], [-0.276217, 0.0, 5.742776], [3.038217, 2.762, 5.742776], [0.0, 0.0, 0.0], [2.762, 2.762, 0.0], [0.0, 0.0, 3.828517], [2.762, 2.762, 3.828517], [2.762, 0.0, 1.914259], [0.0, 2.762, 1.914259], [2.762, 0.0, 5.742776], [0.0, 2.762, 5.742776]]}, "structure_after_relaxing_A": {"symbols": ["O", "O", "O", "O", "O", "O", "O", "O", "O", "O", "O", "O", "Al", "Al", "Al", "Sc", "La", "La", "La", "La"], "cell": [[5.524, 0.0, 0.0], [0.0, 5.524, 0.0], [0.006828, 0.05521, 7.661596]], "positions": [[1.436899, 1.37551, 7.432902], [4.204449, 1.430508, 0.164171], [1.326379, 4.148702, 7.497425], [4.093929, 4.2037, 0.228694], [0.289424, 0.081759, 1.887525], [2.48357, 2.732942, 1.811436], [1.093432, 1.576587, 4.044787], [3.983291, 1.118242, 3.65869], [1.547537, 4.460969, 4.002906], [4.437396, 4.002623, 3.616809], [5.241404, -0.026548, 5.774071], [3.047258, 2.846269, 5.85016], [0.0, -0.0, 0.0], [2.762, 2.762, -0.0], [0.003414, 0.027605, 3.830798], [2.765414, 2.789605, 3.830798], [2.757638, -0.008678, 1.867897], [0.008068, 2.724718, 1.86314], [2.77319, 0.063889, 5.793699], [-0.00124, 2.854493, 5.798457]]}}, {"material": "YInO₃", "is_an_ordered_model_of_an_alloy": false, "strains_along_the_cell_vectors_in_the_plane_percent": [-2.68, -2.68], "principal_strains_in_the_plane_percent": [-2.68, -2.68], "strain_along_the_growth_percent": 4.54, "mean_bonds_A": {"In–O": 2.159}, "mean_B_O_B_angles_degrees": {"in the plane": 136.2, "across the plane": 135.5}, "electronic_permittivity_r2scan": 4.18, "share_of_exact_exchange": 0.239, "orbitals_of_the_edges_r2scan": {"valence": {"O 2p": 0.934, "In 4d": 0.062}, "conduction": {"O 2s": 0.274, "O 2p": 0.13, "In 5s": 0.334, "Y 4s": 0.011, "Y 5s": 0.249}}, "gap_eV": {"r²SCAN": 3.406, "HSE06": 4.275, "dielectric-dependent hybrid": 4.899, "that hybrid with spin–orbit coupling": 4.898}, "structure_before_relaxing_A": {"symbols": ["O", "O", "O", "O", "O", "O", "O", "O", "O", "O", "O", "O", "In", "In", "In", "In", "Y", "Y", "Y", "Y"], "cell": [[5.524, 0.0, 0.0], [0.0, 5.524, 0.0], [0.0, 0.0, 8.158804]], "positions": [[1.2429, 1.5191, -0.203972], [4.0049, 1.2429, 0.203972], [1.5191, 4.2811, -0.203972], [4.2811, 4.0049, 0.203972], [0.276197, 0.0, 2.039701], [2.485803, 2.762, 2.039701], [1.2429, 1.5191, 4.283374], [4.0049, 1.2429, 3.87543], [1.5191, 4.2811, 4.283374], [4.2811, 4.0049, 3.87543], [-0.276197, 0.0, 6.119103], [3.038197, 2.762, 6.119103], [0.0, 0.0, 0.0], [2.762, 2.762, 0.0], [0.0, 0.0, 4.079402], [2.762, 2.762, 4.079402], [2.762, 0.0, 2.039701], [0.0, 2.762, 2.039701], [2.762, 0.0, 6.119103], [0.0, 2.762, 6.119103]]}, "structure_after_relaxing_A": {"symbols": ["O", "O", "O", "O", "O", "O", "O", "O", "O", "O", "O", "O", "In", "In", "In", "In", "Y", "Y", "Y", "Y"], "cell": [[5.524, 0.0, 0.0], [0.0, 5.524, 0.0], [0.0, 0.0, 8.39142]], "positions": [[1.081411, 1.672481, 7.72727], [3.843411, 1.089519, 0.664151], [1.680589, 4.434481, 7.72727], [4.442589, 3.851519, 0.664151], [0.780324, 0.356829, 2.097855], [1.981676, 3.118829, 2.097855], [1.081411, 1.672481, 4.859861], [3.843411, 1.089519, 3.53156], [1.680589, 4.434481, 4.859861], [4.442589, 3.851519, 3.53156], [4.743676, -0.356829, 6.293565], [3.542324, 2.405171, 6.293565], [-0.0, 0.0, -0.0], [2.762, 2.762, -0.0], [0.0, 0.0, 4.19571], [2.762, 2.762, 4.19571], [2.898533, -0.323773, 2.097855], [-0.136533, 2.438227, 2.097855], [2.625467, 0.323773, 6.293565], [0.136533, 3.085773, 6.293565]]}}], "superlattice": {"thicknesses_A": {"LaAl₀.₇₅Sc₀.₂₅O₃": 21.1, "YInO₃": 27.3}, "atoms_held": [1, 3, 6, 8, 11, 14, 17, 20, 23, 26, 29, 31, 34, 36, 39, 42, 45, 48, 51, 53, 56, 59, 63, 66, 70, 73, 76, 79, 82, 85, 89, 92, 95, 98, 102, 105, 108, 111, 115, 118], "structure_before_relaxing_A": {"symbols": ["O", "O", "O", "O", "O", "O", "O", "O", "O", "O", "O", "O", "O", "O", "O", "O", "O", "O", "O", "O", "O", "O", "O", "O", "O", "O", "O", "O", "O", "O", "O", "O", "O", "Al", "Al", "Al", "Al", "Al", "Al", "Al", "Al", "Sc", "Sc", "Sc", "La", "La", "La", "La", "La", "La", "La", "La", "La", "La", "La", "O", "O", "O", "O", "O", "O", "O", "O", "O", "O", "O", "O", "O", "O", "O", "O", "O", "O", "O", "O", "O", "O", "O", "O", "O", "O", "O", "O", "O", "O", "O", "O", "O", "O", "O", "O", "O", "O", "O", "In", "In", "In", "In", "In", "In", "In", "In", "In", "In", "In", "In", "In", "Y", "Y", "Y", "Y", "Y", "Y", "Y", "Y", "Y", "Y", "Y", "Y", "Y"], "cell": [[5.524, 0.0, 0.0], [0.0, 5.524, 0.0], [0.018777, 0.151828, 48.341504]], "positions": [[1.448848, 1.472127, 48.11281], [1.436899, 1.37551, 7.432902], [1.443727, 1.43072, 15.094498], [4.211277, 1.485718, 7.825767], [4.218105, 1.540928, 15.487363], [1.338328, 4.245319, 48.177333], [1.326379, 4.148702, 7.497425], [1.333207, 4.203912, 15.159021], [4.100757, 4.25891, 7.89029], [4.107585, 4.31412, 15.551886], [0.289424, 0.081759, 1.887525], [0.296252, 0.136969, 9.549121], [0.30308, 0.192179, 17.210717], [2.48357, 2.732942, 1.811436], [2.490398, 2.788152, 9.473032], [2.497226, 2.843362, 17.134628], [1.093432, 1.576587, 4.044787], [1.10026, 1.631797, 11.706383], [1.107088, 1.687007, 19.367979], [3.983291, 1.118242, 3.65869], [3.990119, 1.173452, 11.320286], [3.996947, 1.228662, 18.981882], [1.547537, 4.460969, 4.002906], [1.554365, 4.516179, 11.664502], [1.561193, 4.571389, 19.326098], [4.437396, 4.002623, 3.616809], [4.444224, 4.057833, 11.278405], [4.451052, 4.113043, 18.940001], [5.241404, 5.497452, 5.774071], [5.248232, 5.552662, 13.435667], [3.047258, 2.846269, 5.85016], [3.054086, 2.901479, 13.511756], [3.060914, 2.956689, 21.173352], [0.0, -0.0, -0.0], [0.006828, 0.05521, 7.661596], [0.013656, 0.11042, 15.323192], [2.768828, 2.81721, 7.661596], [2.775656, 2.87242, 15.323192], [0.003414, 0.027605, 3.830798], [0.010242, 0.082815, 11.492394], [0.01707, 0.138025, 19.15399], [2.765414, 2.789605, 3.830798], [2.772242, 2.844815, 11.492394], [2.77907, 2.900025, 19.15399], [2.757638, 5.515322, 1.867897], [2.764466, 0.046532, 9.529493], [2.771294, 0.101742, 17.191089], [0.008068, 2.724718, 1.86314], [0.014896, 2.779928, 9.524736], [0.021724, 2.835138, 17.186332], [2.77319, 0.063889, 5.793699], [2.780018, 0.119099, 13.455295], [5.52276, 2.854493, 5.798457], [0.005588, 2.909703, 13.460053], [0.012416, 2.964913, 21.121649], [1.100188, 1.824308, 22.503094], [1.100188, 1.824308, 30.894514], [1.100188, 1.824309, 39.285934], [3.862188, 1.241346, 23.831395], [3.862188, 1.241346, 32.222815], [3.862188, 1.241346, 40.614235], [3.843411, 1.089519, 0.664151], [1.699366, 4.586308, 22.503094], [1.699366, 4.586308, 30.894514], [1.699366, 4.586308, 39.285934], [4.461366, 4.003346, 23.831395], [4.461366, 4.003346, 32.222815], [4.461366, 4.003346, 40.614235], [4.442589, 3.851519, 0.664151], [0.799101, 0.508657, 25.265099], [0.799101, 0.508657, 33.656519], [0.799101, 0.508657, 42.047939], [2.000453, 3.270656, 25.265099], [2.000453, 3.270656, 33.656519], [2.000453, 3.270656, 42.047939], [1.100188, 1.824308, 28.027105], [1.100188, 1.824308, 36.418525], [1.100188, 1.824308, 44.809945], [3.862188, 1.241346, 26.698804], [3.862188, 1.241346, 35.090224], [3.862188, 1.241346, 43.481644], [1.699366, 4.586308, 28.027105], [1.699366, 4.586308, 36.418525], [1.699366, 4.586308, 44.809945], [4.461366, 4.003346, 26.698804], [4.461366, 4.003346, 35.090224], [4.461366, 4.003346, 43.481644], [4.762453, 5.318998, 21.069389], [4.762453, 5.318998, 29.460809], [4.762453, 5.318998, 37.852229], [4.762453, 5.318998, 46.243649], [3.561101, 2.556998, 29.460809], [3.561101, 2.556998, 37.852229], [3.561101, 2.556998, 46.243649], [0.018777, 0.151828, 23.167244], [0.018777, 0.151828, 31.558664], [0.018777, 0.151828, 39.950084], [2.780777, 2.913827, 23.167244], [2.780777, 2.913828, 31.558664], [2.780777, 2.913828, 39.950084], [2.762, 2.762, -0.0], [0.018777, 0.151828, 27.362954], [0.018777, 0.151828, 35.754374], [0.018777, 0.151828, 44.145794], [2.780777, 2.913828, 27.362954], [2.780777, 2.913827, 35.754374], [2.780777, 2.913828, 44.145794], [2.91731, 5.352054, 25.265099], [2.91731, 5.352054, 33.656519], [2.91731, 5.352054, 42.047939], [5.406244, 2.590054, 25.265099], [5.406244, 2.590054, 33.656519], [5.406244, 2.590054, 42.047939], [2.644244, 0.475601, 21.069389], [2.644244, 0.475601, 29.460809], [2.644244, 0.475601, 37.852229], [2.644244, 0.4756, 46.243649], [0.15531, 3.2376, 29.460809], [0.15531, 3.2376, 37.852229], [0.15531, 3.2376, 46.243649]]}, "structure_after_relaxing_A": {"symbols": ["O", "O", "O", "O", "O", "O", "O", "O", "O", "O", "O", "O", "O", "O", "O", "O", "O", "O", "O", "O", "O", "O", "O", "O", "O", "O", "O", "O", "O", "O", "O", "O", "O", "Al", "Al", "Al", "Al", "Al", "Al", "Al", "Al", "Sc", "Sc", "Sc", "La", "La", "La", "La", "La", "La", "La", "La", "La", "La", "La", "O", "O", "O", "O", "O", "O", "O", "O", "O", "O", "O", "O", "O", "O", "O", "O", "O", "O", "O", "O", "O", "O", "O", "O", "O", "O", "O", "O", "O", "O", "O", "O", "O", "O", "O", "O", "O", "O", "O", "In", "In", "In", "In", "In", "In", "In", "In", "In", "In", "In", "In", "In", "Y", "Y", "Y", "Y", "Y", "Y", "Y", "Y", "Y", "Y", "Y", "Y", "Y"], "cell": [[5.524, 0.0, 0.0], [0.0, 5.524, 0.0], [0.018777, 0.151828, 48.341504]], "positions": [[1.035992, 1.729117, 47.762321], [1.436899, 1.37551, 7.432902], [1.420121, 1.452032, 15.085597], [4.211277, 1.485718, 7.825767], [4.185521, 1.508438, 15.499081], [1.548787, 4.660858, 47.764373], [1.326379, 4.148702, 7.497425], [1.352958, 4.223693, 15.124787], [4.100757, 4.25891, 7.89029], [4.133678, 4.283001, 15.547185], [0.425369, 0.113874, 1.814689], [0.296252, 0.136969, 9.549121], [0.353016, 0.180118, 17.207703], [2.367742, 2.849565, 1.830642], [2.490398, 2.788152, 9.473032], [2.446324, 2.886201, 17.138272], [1.160887, 1.496948, 4.095571], [1.10026, 1.631797, 11.706383], [1.139611, 1.650368, 19.436297], [4.052562, 1.145707, 3.587711], [3.990119, 1.173452, 11.320286], [4.01112, 1.268128, 18.834306], [1.499867, 4.386936, 4.086656], [1.554365, 4.516179, 11.664502], [1.544995, 4.591595, 19.47597], [4.405192, 4.028874, 3.56972], [4.444224, 4.057833, 11.278405], [4.429936, 4.133786, 18.827824], [5.210471, 5.495447, 5.775103], [5.248232, 5.552662, 13.435667], [3.072019, 2.832603, 5.850415], [3.054086, 2.901479, 13.511756], [3.283021, 2.641281, 21.138007], [-0.057418, 0.022128, -0.181715], [0.006828, 0.05521, 7.661596], [0.022142, 0.097993, 15.317895], [2.768828, 2.81721, 7.661596], [2.7607, 2.875605, 15.322495], [0.026401, -0.004715, 3.835447], [0.010242, 0.082815, 11.492394], [-0.034996, 0.158339, 19.142033], [2.764565, 2.762839, 3.838565], [2.772242, 2.844815, 11.492394], [2.802204, 2.937697, 19.158904], [2.798022, 5.387834, 1.87976], [2.764466, 0.046532, 9.529493], [2.776239, 0.091475, 17.170626], [-0.014693, 2.573235, 1.866113], [0.014896, 2.779928, 9.524736], [0.002041, 2.806153, 17.159138], [2.77058, 0.052843, 5.802013], [2.780018, 0.119099, 13.455295], [5.53648, 2.846387, 5.794183], [0.005588, 2.909703, 13.460053], [0.056236, 3.138733, 21.062514], [1.149929, 1.77512, 22.584047], [1.100188, 1.824308, 30.894514], [1.104952, 1.826727, 39.280318], [3.933485, 1.256688, 23.883242], [3.862188, 1.241346, 32.222815], [3.867168, 1.262313, 40.610012], [3.954274, 1.045355, 0.210191], [1.804882, 4.636695, 22.558759], [1.699366, 4.586308, 30.894514], [1.695038, 4.593335, 39.285198], [4.51157, 3.970203, 23.801679], [4.461366, 4.003346, 32.222815], [4.451906, 4.021287, 40.614055], [4.532171, 3.955003, 0.214228], [0.826064, 0.503602, 25.315944], [0.799101, 0.508657, 33.656519], [0.804902, 0.536743, 42.060317], [2.005369, 3.277921, 25.298876], [2.000453, 3.270656, 33.656519], [1.976208, 3.298843, 42.037523], [1.096101, 1.83038, 28.03456], [1.100188, 1.824308, 36.418525], [1.083353, 1.85113, 44.855595], [3.859303, 1.240269, 26.726428], [3.862188, 1.241346, 35.090224], [3.864365, 1.272927, 43.463974], [1.693529, 4.580449, 28.052825], [1.699366, 4.586308, 36.418525], [1.686737, 4.597714, 44.868435], [4.452158, 4.014382, 26.691548], [4.461366, 4.003346, 35.090224], [4.433503, 4.047191, 43.478285], [4.899, 5.536419, 21.060202], [4.759331, 5.31797, 29.468519], [4.762453, 5.318998, 37.852229], [4.833527, 5.411159, 46.281243], [3.563698, 2.559183, 29.468833], [3.561101, 2.556998, 37.852229], [3.509794, 2.611035, 46.121782], [0.075226, 0.124394, 23.214958], [0.018777, 0.151828, 31.558664], [0.023299, 0.162954, 39.957796], [2.758277, 2.895458, 23.260083], [2.780777, 2.913828, 31.558664], [2.776352, 2.925531, 39.944598], [2.805936, 2.814313, -0.239084], [0.021931, 0.14836, 27.381874], [0.018777, 0.151828, 35.754374], [0.019713, 0.178171, 44.168751], [2.784672, 2.919717, 27.384501], [2.780777, 2.913827, 35.754374], [2.727197, 2.931092, 44.096055], [2.938761, 5.36131, 25.267883], [2.91731, 5.352054, 33.656519], [2.925606, 5.377189, 42.042516], [5.409898, 2.573967, 25.293962], [5.406244, 2.590054, 33.656519], [5.377437, 2.609344, 42.060237], [2.676086, 0.430919, 20.998053], [2.645043, 0.477651, 29.466091], [2.644244, 0.475601, 37.852229], [2.654879, 0.478779, 46.289211], [0.159098, 3.238786, 29.472726], [0.15531, 3.2376, 37.852229], [0.112845, 3.26561, 46.309057]]}}, "run_times": ["r²SCAN relaxation of a strained layer in the DFT code, 4 runs (20 atoms): 43 to 68 s each on 16 vCPUs (AMD EPYC, Intel Xeon).", "r²SCAN bands and permittivity of a strained layer in the DFT code, 2 runs (20 atoms): 163 to 205 s each on 16 vCPUs (Intel Xeon).", "r²SCAN, HSE06, dielectric-dependent hybrid and spin–orbit levels of a strained layer in the DFT code, 2 runs (20 atoms): 87 to 240 s each on 16 vCPUs (AMD EPYC, Intel Xeon).", "r²SCAN relaxation of the superlattice (120 atoms): 351 s on 16 vCPUs (Intel Xeon)."]}